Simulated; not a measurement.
{"formula": "Zn2Cr5(PO4)6", "space_group": "P-1", "property": "band gap", "method": {"name": "HSE06, without phonons or spin–orbit coupling", "program": "dft", "known_error": "In our tests on 44 magnetic insulators of 3d metals, HSE06 missed the measured gap, mostly an edge of absorption, by 0.7 eV on average, and was usually too wide."}, "notes": ["Whether the gap is direct is judged in the zone of the magnetic cell, which is twice as large as the crystal's primitive cell and folds its bands.", "The remaining notes are on the crystal's structure and ground state.", "r²SCAN+U can choose the wrong magnetic order, or give one to a crystal that really has none."], "structure": {"cell": {"a": 6.3, "b": 7.856, "c": 9.326, "alpha": 105.62, "beta": 107.24, "gamma": 101.9}, "sites": [["Zn", "2i", 0.2944, 0.8082, 0.3012], ["Cr", "1a", 0, 0, 0], ["Cr", "2i", 0.0433, 0.7119, 0.522], ["Cr", "2i", 0.3793, 0.4555, 0.1066], ["P", "2i", 0.0986, 0.5993, 0.8348], ["P", "2i", 0.2216, 0.1486, 0.762], ["P", "2i", 0.4007, 0.2356, 0.3702], ["O", "2i", 0.0157, 0.1926, 0.6552], ["O", "2i", 0.0769, 0.5513, 0.6568], ["O", "2i", 0.1273, 0.7977, 0.9172], ["O", "2i", 0.1184, 0.5294, 0.1579], ["O", "2i", 0.2029, 0.9473, 0.6959], ["O", "2i", 0.2161, 0.1987, 0.9346], ["O", "2i", 0.2542, 0.2946, 0.4655], ["O", "2i", 0.2889, 0.0319, 0.2554], ["O", "2i", 0.316, 0.5453, 0.92], ["O", "2i", 0.3581, 0.7419, 0.502], ["O", "2i", 0.4424, 0.3567, 0.2729], ["O", "2i", 0.4547, 0.2711, 0.7684]], "relaxed_in": "r²SCAN+U (U = 1 eV on Cr)", "starting_structure": "a calculated one from the Materials Project"}, "values": {"band_gap_eV": 2.26, "gap_type": "direct", "least_direct_gap_eV": 2.26, "sizes_of_the_largest_moments_within_atomic_spheres_μB": {"Cr": 3.14}}, "ground_state": {"method": "r²SCAN+U", "program": "dft", "energy_above_hull_meV_per_atom": 0, "band_gap_eV": 0.78, "magnetic_order": "antiferromagnetic"}, "run_times": {"this_property": ["HSE06 single point with band energies (74 atoms, 8 k-points, bands at 4 k-points, spin-polarised): 81 s on 32 vCPUs (AMD EPYC)."]}}